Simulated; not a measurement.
{"formula": "Fe5Ga3", "space_group": "Cmmm", "property": "surface energy and work function", "of": {"face": "(0 1 0)", "terminations": ["Ga, with 2 Fe at 0.10 Å beneath it as cut", "Fe3Ga, with Ga at 1.83 Å beneath it as cut"]}, "method": {"name": "r²SCAN on a slab", "program": "dft", "known_error": "In our r²SCAN tests on four faces of Fe and Ni, work functions were 0.25 to 1.0 eV too low, and Fe's mean surface energy matched measurement; other magnets' are untested."}, "notes": ["The slab was started in the crystal's magnetic order, and no other was tried at the face.", "The surface stress is rough: in our test on one face of a metal, it went from 0.8 to 1.9 N/m with the mesh and the thickness.", "The moments are sizes, for each element's outermost atoms, however deep those lie. Each is within a sphere whose radius is about 0.4 of its atom's shortest bond, so a change in that bond at the face changes the value by that alone.", "The cut breaks 30.4 Fe–Ga (2.52 to 2.78 Å), 22.8 Fe–Fe (2.60 to 2.71 Å) and 7.6 Ga–Ga (2.68 Å) bonds per nm², for the two new faces together.", "The slab's two sides differ, so its energy and stress are their means, and any pair of numbers is in the order of the terminations.", "The slab is bare and stoichiometric. A learned potential (PET-OMat) chose its cut and starting positions, from which r²SCAN relaxed it, with its middle held. A reconstruction may have been missed, and no other thickness was tried.", "The remaining notes are on the crystal's structure and ground state.", "r²SCAN puts the magnetic metals Cr, Fe and Co too low in energy beside many of their compounds, so one that has been made can seem unstable, most of all where that element is among its competing phases.", "r²SCAN can give a metal moments that are too large, or that the real one lacks, and can choose the wrong order."], "structure": {"cell": {"a": 7.571, "b": 7.738, "c": 3.471}, "sites": [["Fe", "2a", 0, 0, 0], ["Fe", "4e", 0.25, 0.25, 0], ["Fe", "4h", 0.2499, 0, 0.5], ["Ga", "2b", 0.5, 0, 0], ["Ga", "4j", 0, 0.2368, 0.5]], "relaxed_in": "r²SCAN", "starting_structure": "a calculated one from the Alexandria database", "slab": {"atoms": 24, "thickness_A": 11.6, "surface_cell": {"a": 3.47, "b": 7.57, "gamma": 90.0}}}, "values": {"mean_surface_energy_J_per_m2": 1.72, "work_function_eV": [4.47, 4.4], "mean_tensile_surface_stress_averaged_over_directions_N_per_m": 2.3, "outer_atoms_move_out_from_slab_middle_A": [{"Ga": 0.12}, {"Fe": {"least": -0.16, "greatest": 0.05}, "Ga": 0.17}], "moment_within_spheres_of_topmost_atoms_μB": [{"Fe": 2.82}, {"Fe": 2.95}], "their_moment_within_spheres_in_the_crystal_μB": [{"Fe": 2.78}, {"Fe": 2.74}]}, "ground_state": {"method": "r²SCAN", "program": "dft", "energy_above_hull_meV_per_atom": 27, "magnetic_order": "ferromagnetic"}, "notes_on_the_results": {"notes": ["Another cut of this face gives 1.8 J/m², as the mean of its two sides."]}, "run_times": {"this_property": ["The learned potential PET-OMat, first guess at the structure, which DFT may not use (8 atoms): 9 s on 4 vCPUs (AMD EPYC).", "The learned potential PET-OMat, screening and relaxations of candidate slabs, 3 runs (at most 96 atoms): from 38 s (1 face) to 3.1 min (12 faces) on 16 vCPUs (AMD EPYC), summing to 5.0 min.", "r²SCAN relaxation in a fixed cell (48 atoms, 35 k-points, spin-polarised, cell with vacuum, 5 steps): 9 s on one H100 GPU.", "r²SCAN relaxation in a fixed cell (48 atoms, 33 k-points, spin-polarised, cell with vacuum, 5 steps): 4.0 min on 16 vCPUs (AMD EPYC).", "r²SCAN single point, 3 runs (spin-polarised): from 67 s (16 atoms, 1,088 k-points) to 6.2 min (48 atoms, 64 k-points, cell with vacuum) on 16 vCPUs (AMD EPYC), summing to 12 min.", "r²SCAN single point, 2 runs (spin-polarised): 3.1 min (8 atoms, 1,920 k-points) and 4.6 min (24 atoms, 160 k-points, cell with vacuum) on 4 vCPUs (Intel Xeon).", "r²SCAN single point, 4 runs (spin-polarised): from 67 s (8 atoms, 2,176 k-points) to 4.6 min (24 atoms, 128 k-points, cell with vacuum) on 4 vCPUs, summing to 12 min.", "r²SCAN single point (48 atoms, 80 k-points, spin-polarised, cell with vacuum): 3.1 min on 16 vCPUs (AMD EPYC).", "r²SCAN relaxation in a fixed cell, 3 runs (spin-polarised, cell with vacuum, 5 steps): from 5 s (24 atoms, 55 k-points) to 7 s (24 atoms, 77 k-points) on one H100 GPU, summing to 19 s.", "Together these used 7.7 vCPU-hours and 28 s of an H100.", "These runs were for 5 cuts of its faces together."]}}